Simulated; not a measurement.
{"formula": "C10H4N2S4", "space_group": "P2_1/c", "property": "relaxed structure and formation energy", "method": {"name": "r²SCAN+rVV10", "program": "dft", "known_error": "On molecular and organic crystals with hydrogen in our tests, none with a Hubbard U, it put 14 formation energies 0.1 eV per atom below their measured enthalpies, and made volumes 5% too small, on average. Its competing phases and elements may have used any of our builds. Put on one zero, their energies agreed within 0.13 meV per atom in nine of ten, but about one magnetic run in fifty ended in another state."}, "notes": ["The hull is built from a list of measured and predicted phases of these elements, in the same method. Most of those were relaxed by a learned potential and then loosely by DFT, which in a few left the potential's cell as it was.", "The formation energy leaves out zero-point energy, which matters with so much hydrogen.", "The cohesive energy is relative to free atoms, and not to free molecules.", "An organic compound can lie far above the hull and still keep, since its bonds change only over high barriers.", "The groups are judged by their atoms' distances, and leave out bonds to metals.", "A label such as C1 counts that element's sites, in the structure's order.", "The formation energy is relative to graphite, H₂ molecules, N₂ molecules and orthorhombic S₈.", "Our list of phases has no other structure of this formula, so none was compared.", "In a crystal of molecules, the gap in r²SCAN+rVV10 was typically 35 to 45% narrower than by G₀W₀ in our tests."], "values": {"formation_energy_eV_per_atom": 0.252, "energy_above_hull_meV_per_atom": 367, "cohesive_energy_eV_per_atom": 5.16, "band_gap_eV": 2.44, "gap_is_direct": true, "least_direct_gap_eV": 2.44, "density_g_per_cm3": 1.73, "volume_Å3_per_atom": 13.47, "magnetic_order": "none", "covalent_groups_of_non_metals_per_formula_unit": {"C10H4N2S4": 1}, "dimensions_of_bonding": 0, "is_polar": false, "nearest_neighbours_Å": {"C–H": 1.08, "C–N": 1.16, "C–C": 1.37, "C–S": 1.68}, "neighbours": {"C1": "2 C at 1.38 and 1.44 Å (129° apart) and 1 S at 1.73 Å", "C2 and C3": "1 H at 1.08 Å and 2 C at 1.37 to 1.41 Å (C–C–C 112 to 113°)", "C4": "1 N at 1.16 Å and 1 S at 1.68 Å (N–C–S 176°)", "C5": "1 C at 1.37 Å and 2 S at 1.73 and 1.75 Å", "H1 and H2": "1 C at 1.08 Å", "N": "1 C at 1.16 Å", "S1 and S2": "2 C at 1.68 to 1.75 Å (92 to 102° apart)"}, "lowest_mixture_of_other_formulas": [{"formula": "C", "share_of_atoms": 0.5}, {"formula": "(NH4)2S5", "space_group": "P2_1/c", "share_of_atoms": 0.375, "formation_energy_eV_per_atom": -0.3, "structure_is_from": "the Materials Project"}, {"formula": "S", "share_of_atoms": 0.075}, {"formula": "N2", "space_group": "P4_2/mnm", "share_of_atoms": 0.05, "formation_energy_eV_per_atom": -0.047, "structure_is_from": "the Materials Project"}], "energy_above_that_mixture_meV_per_atom": 367}, "measured": ["Measured at 223 K: a = 3.964 Å, b = 16.715 Å, c = 9.308 Å and β = 113.03° (Morgan et al., Journal of Materials Chemistry, 2009; COD 7201324). The relaxed volume is 5.1% smaller. In the measured cell, the relaxed fractional coordinates put every atom but H within 0.10 Å of its measured place, and every H within 0.23 Å. A measured place of H is often rough, above all where it was found with X-rays, which hardly see H and put it too near the atom that it is bonded to.", "Measured: volume 14.19 Å³/atom (223 K, diffraction)."], "structure": {"cell": {"a": 3.842, "b": 16.675, "c": 9.162, "beta": 113.4}, "sites": [["C", "4e", 0.0949, 0.0255, 0.0674], ["C", "4e", 0.1562, 0.013, 0.2247], ["C", "4e", 0.3331, 0.0782, 0.3242], ["C", "4e", 0.3909, 0.2006, 0.7214], ["C", "4e", 0.4077, 0.1402, 0.2421], ["H", "4e", 0.066, 0.5408, 0.7663], ["H", "4e", 0.3992, 0.0809, 0.4504], ["N", "4e", 0.2157, 0.1463, 0.65], ["S", "4e", 0.2685, 0.1182, 0.0429], ["S", "4e", 0.3287, 0.7255, 0.1685]], "relaxed_in": "r²SCAN+rVV10", "before_relaxation": {"source": "a measured one from the Crystallography Open Database", "space_group": "P2_1/c", "cell": {"a": 3.964, "b": 16.715, "c": 9.308, "beta": 113.03}, "sites": [["C", "4e", 0.0929, 0.0258, 0.0668], ["C", "4e", 0.1491, 0.0146, 0.2193], ["C", "4e", 0.3234, 0.08, 0.3164], ["C", "4e", 0.3775, 0.2005, 0.7133], ["C", "4e", 0.4, 0.1405, 0.2359], ["H", "4e", 0.0787, 0.5322, 0.7565], ["H", "4e", 0.38, 0.0815, 0.4243], ["N", "4e", 0.2027, 0.1478, 0.6445], ["S", "4e", 0.2635, 0.1177, 0.0401], ["S", "4e", 0.3435, 0.726, 0.1794]]}}, "notes_on_the_results": {"notes": ["DFT reaches this structure both by itself and after a learned potential has taken the relaxation's first steps. No distortion of lower symmetry was looked for, except any that an order of spins or orbitals brings, so the crystal may be unstable against one.", "Its volume ends 5% smaller than in the measured structure from which it began. The calculation leaves out thermal and zero-point expansion.", "The strongest bonds, judged by their lengths, form separate C₁₀H₄N₂S₄ groups, and the shortest contact between those is H–N at 2.35 Å. Between atoms other than H it is N–S at 3.13 Å.", "No moments survive from a start with parallel spins.", "The band gap is direct, at Γ. The valence bands are as high at a point near k = (0.08, 0, 0.24), to within 0.01 eV. Here k is in the reciprocal axes of the conventional cell."]}, "run_times": {"relaxation_and_ground_state": ["The learned potential PET-MAD, first guess at the structure, which DFT may not use (40 atoms): 18 s on 4 vCPUs (Intel Xeon).", "r²SCAN+rVV10 single point, 2 runs (40 atoms, 16 k-points, spin-polarised): 10 to 12 s each on 16 vCPUs (AMD EPYC).", "r²SCAN+rVV10 relaxation, 5 runs (40 atoms): from 8 s (16 k-points, 2 steps) to 30 s (80 k-points, 2 steps) on 16 vCPUs, summing to 96 s.", "r²SCAN+rVV10 single point with band energies, 2 runs (40 atoms, 16 k-points): 6 s (bands at 6 k-points) and 13 s (bands at 40 k-points) on 16 vCPUs (AMD EPYC).", "Together these used 38 vCPU-minutes."]}}